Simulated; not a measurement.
{"formula": "CsCuAlF6", "space_group": "Pnma", "property": "relaxed structure and formation energy", "method": {"name": "r²SCAN", "program": "dft", "known_error": "On oxides and halides in our tests, it missed measured formation enthalpies by 0.07 eV per atom and volumes by 1% on average. Its competing phases and elements may have used any of our builds. Put on one zero, their energies agreed within 0.13 meV per atom in nine of ten, but about one magnetic run in fifty ended in another state."}, "notes": ["The hull is built from a list of measured and predicted phases of these elements, in the same method. Most of those were relaxed by a learned potential and then loosely by DFT, which in a few left the potential's cell as it was.", "In our tests the cohesive energies of 22 transition metals missed by 0.4 eV per atom on average, and a compound carries its elements' errors in proportion.", "A label such as F1 counts that element's sites, in the structure's order.", "The formation energy is relative to bcc Cs, fcc Cu, fcc Al and F₂ molecules.", "r²SCAN can choose the wrong magnetic order, or give one to a crystal that really has none."], "caution": "Some of these results are doubtful; see the notes after them.", "values": {"formation_energy_eV_per_atom": -3.074, "energy_above_hull_meV_per_atom": 0, "cohesive_energy_eV_per_atom": 4.57, "band_gap_eV": 1.17, "gap_is_direct": true, "least_direct_gap_eV": 1.17, "density_g_per_cm3": 4.41, "volume_Å3_per_atom": 14.11, "magnetic_order": "antiferromagnetic", "kind_of_order_is_decided_in_this_method": true, "net_moment_μB_per_formula_unit": 0.0, "dimensions_of_bonding": 3, "is_polar": false, "nearest_neighbours_Å": {"Al–F": 1.79, "Cu–F": 1.89, "Cs–F": 3.05}, "neighbours": {"Cs": "11 F at 3.05 to 3.45 Å [2 more F at 3.61 Å]", "Cu": "6 F (2 at 1.89, 2 at 2.07 and 2 at 2.11 Å) [CuF₆ octahedron, uneven bonds, angles 84 to 105°]", "Al": "6 F (4 at 1.79 and 2 at 1.84 Å) [AlF₆ octahedron]", "F1": "2 Al at 1.84 Å (151° apart) and 2 Cs at 3.39 and 3.45 Å", "F2": "2 Cu at 1.89 Å (135° apart) and 1 Cs at 3.14 Å", "F3 and F4": "1 Al at 1.79 Å, 1 Cu at 2.07 to 2.11 Å (Al–F–Cu 131 to 136°) and 2 Cs at 3.05 to 3.34 Å"}, "shortest_distances_of_other_pairs_Å": {"Cu–Cu": 3.5, "Cu–Al": 3.52, "Al–Al": 3.57}, "lowest_mixture_of_other_formulas": [{"formula": "CsAlF4", "space_group": "P-62m", "share_of_atoms": 0.667, "formation_energy_eV_per_atom": -3.653, "structure_is_from": "the Materials Project"}, {"formula": "CuF2", "space_group": "P2_1/c", "share_of_atoms": 0.333, "formation_energy_eV_per_atom": -1.833, "structure_is_from": "the Materials Project"}], "energy_above_that_mixture_meV_per_atom": -27}, "structure": {"cell": {"a": 6.987, "b": 7.144, "c": 10.174}, "sites": [["Cs", "4c", 0.0111, 0.25, 0.3711], ["Cu", "4c", 0.2212, 0.25, 0.7434], ["Al", "4a", 0, 0, 0], ["F", "4c", 0.0357, 0.25, 0.0379], ["F", "4c", 0.467, 0.25, 0.8214], ["F", "8d", 0.1504, 0.0204, 0.8578], ["F", "8d", 0.2065, 0.5529, 0.0976]], "relaxed_in": "r²SCAN", "before_relaxation": {"source": "a calculated one from the Materials Project", "space_group": "Pnma", "cell": {"a": 7.193, "b": 7.204, "c": 10.315}, "sites": [["Cs", "4c", 0.0152, 0.25, 0.3713], ["Cu", "4c", 0.2265, 0.25, 0.7416], ["Al", "4a", 0, 0, 0], ["F", "4c", 0.0224, 0.25, 0.0417], ["F", "4c", 0.4714, 0.25, 0.8248], ["F", "8d", 0.1536, 0.0278, 0.8619], ["F", "8d", 0.2018, 0.5474, 0.1015]]}}, "notes_on_the_results": {"notes": ["A learned potential took the relaxation's first steps, and DFT finished it. Its relaxation looked for no distortion of lower symmetry, except any that an order of spins or orbitals brings. A separate calculation of its harmonic phonons, in the same method, gave an imaginary mode. That may mean that the crystal would distort at 0 K, but in a metal or a magnet it can also be only an error of that calculation. These values are for the structure as given.", "Through its 6 F, Cu shares corners with 2 Cu (Cu–F–Cu 135°) and 4 Al. Through its 6 F, Al shares corners with 4 Cu and 2 Al (Al–F–Al 151°). That count leaves out Cs.", "Another structure of this formula, one from the Materials Project in space group Imma, lies 2 meV per atom above the crystal, which counts as a tie, and its volume is about 2% larger.", "The relaxed crystal is itself among the listed phases, one from the Materials Project, and the Materials Project or the COD lists a sample in its space group.", "The band gap is direct, at the zone-boundary point k = (0.5, 0, 0). The valence bands are as high at Γ, to within 0.01 eV. Here k is in the reciprocal axes of the conventional cell.", "Without a U, the gap in r²SCAN of a compound with moments on an open d shell can be several times too narrow."]}, "run_times": {"relaxation_and_ground_state": ["The learned potential PET-MAD, first guess at the structure, which DFT may not use (36 atoms): 14 s on 4 vCPUs (Intel Xeon).", "r²SCAN single point, 20 runs (spin-polarised): from 12 s (36 atoms, 36 k-points, light settings) to 53 s (36 atoms, 72 k-points) on 16 vCPUs (AMD EPYC), summing to 9.2 min.", "r²SCAN single point (36 atoms, 36 k-points, light settings): 19 s on 4 vCPUs (AMD EPYC).", "r²SCAN relaxation, 2 runs (36 atoms, spin-polarised): 36 s (36 k-points, 7 steps) and 40 s (24 k-points, 5 steps) on 16 vCPUs (AMD EPYC).", "r²SCAN single point with band energies, 3 runs (36 atoms, 72 k-points, spin-polarised): from 67 s (bands at 17 k-points) to 1.7 min (bands at 55 k-points) on 16 vCPUs (AMD EPYC), summing to 3.9 min.", "Together these used 3.9 vCPU-hours."]}}